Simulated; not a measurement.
{"formula": "SrIn2Sn2", "space_group": "I4/mmm", "property": "band gap", "method": {"name": "HSE06, without phonons or spin–orbit coupling", "program": "dft", "known_error": "In our tests HSE06 closed several narrow gaps, of up to 0.3 eV, and an optical one of 0.75 eV. A zero can also be false where the real crystal has a lower symmetry."}, "notes": ["The remaining notes are on the crystal's structure and ground state.", "r²SCAN puts grey tin, the reference for Sn, about 0.1 eV per atom too far below white tin, the metal (against the real difference in Mehl et al., arXiv:2010.07168). So a metal's formation energy can be about 0.1 eV too high for each Sn atom, as our fit to measured intermetallics also finds, with a wide scatter. That changes its energy above the hull only where elemental Sn is a competing phase."], "caution": "The crystal's structure or ground state is in some doubt; see the notes after the results.", "structure": {"cell": {"a": 4.709, "c": 13.888}, "sites": [["Sr", "2a", 0, 0, 0], ["In", "4d", 0, 0.5, 0.25], ["Sn", "4e", 0, 0, 0.39]], "relaxed_in": "r²SCAN", "starting_structure": "a calculated one from the Alexandria database"}, "values": {"band_gap_eV": 0.0, "band_gap_with_spin_orbit_eV": null}, "ground_state": {"method": "r²SCAN", "program": "dft", "energy_above_hull_meV_per_atom": 97, "band_gap_eV": 0.0, "band_gap_with_spin_orbit_eV": 0.0, "magnetic_order": "none"}, "notes_on_the_results": {"notes": ["HSE06 with spin–orbit coupling wasn't run, since so plain a metal would have no gap with it either.", "The remaining notes are on the crystal's structure and ground state.", "Another structure of this formula, one from Alexandria in space group P-3m1, lies 89 meV per atom below the crystal."]}, "run_times": {"this_property": ["HSE06 single point with band energies (5 atoms, 147 k-points, bands at 10 k-points): 37 s on 16 vCPUs (Intel Xeon)."]}}